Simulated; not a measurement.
{"formula": "Pd3CuAu", "space_group": "C2/c", "property": "relaxed structure and formation energy", "method": {"name": "r²SCAN", "program": "dft", "known_error": "On alloys and other crystals with few anions or none in our tests, it missed measured formation enthalpies by 0.05 eV per atom and volumes by 1.5% on average. Its competing phases and elements may have used any of our builds. Put on one zero, their energies agreed within 0.13 meV per atom in nine of ten, but about one magnetic run in fifty ended in another state."}, "notes": ["A learned potential took the relaxation's first steps, and DFT finished it. No distortion of lower symmetry was looked for, except any that an order of spins or orbitals brings, so the crystal may be unstable against one.", "The values with spin–orbit coupling rest on a further run, with no atom moved. All the others leave it out.", "The hull is built from a list of measured and predicted phases of these elements, in the same method. Most of those were relaxed by a learned potential and then loosely by DFT, which in a few left the potential's cell as it was.", "In our tests the cohesive energies of 22 transition metals missed by 0.4 eV per atom on average, and a compound carries its elements' errors in proportion.", "The states at the Fermi level are averaged over about 0.1 eV.", "A label such as Pd1 counts that element's sites, in the structure's order.", "The formation energy is relative to fcc Pd (ferromagnetic in r²SCAN, unlike the real metal; the moments lower that metal by about 10 meV per Pd atom), fcc Cu and fcc Au.", "Our list of phases has no other structure of this formula, so none was compared."], "values": {"formation_energy_eV_per_atom": -0.08, "energy_above_hull_meV_per_atom": 13, "cohesive_energy_eV_per_atom": 4.0, "band_gap_eV": 0.0, "states_at_fermi_level_per_eV_per_atom": 0.74, "unenhanced_sommerfeld_coefficient_mJ_per_K2_per_mol_of_atoms": 1.74, "density_g_per_cm3": 12.98, "volume_Å3_per_atom": 14.83, "magnetic_order": "none", "formation_energy_with_spin_orbit_eV_per_atom": -0.087, "band_gap_with_spin_orbit_eV": 0.0, "states_at_fermi_level_with_spin_orbit_per_eV_per_atom": 0.71, "dimensions_of_bonding": 3, "is_polar": false, "nearest_neighbours_Å": {"Pd–Cu": 2.72, "Cu–Au": 2.73, "Pd–Pd": 2.73}, "neighbours": {"Pd1": "3 Cu (1 at 2.72 and 2 at 2.76 Å), 7 Pd at 2.73 to 2.77 Å and 2 Au at 2.78 Å [cuboctahedron]", "Pd2": "4 Pd (3 at 2.73 and 1 at 2.75 Å), 4 Au (2 at 2.75 and 2 at 2.76 Å) and 4 Cu at 2.78 Å [cuboctahedron]", "Pd3": "7 Pd (3 at 2.73, 2 at 2.77 and 2 at 2.79 Å), 2 Cu at 2.74 Å and 3 Au (2 at 2.77 and 1 at 2.80 Å) [cuboctahedron]", "Cu": "9 Pd at 2.72 to 2.78 Å and 3 Au (2 at 2.73 and 1 at 2.75 Å) [cuboctahedron]", "Au": "3 Cu (2 at 2.73 and 1 at 2.75 Å) and 9 Pd at 2.75 to 2.80 Å [cuboctahedron]"}, "shortest_distances_of_other_pairs_Å": {"Au–Au": 3.84, "Cu–Cu": 3.92}, "lowest_mixture_of_other_formulas": [{"formula": "Pd3Au", "space_group": "Pm-3m", "share_of_atoms": 0.4, "formation_energy_eV_per_atom": -0.055, "structure_is_from": "the Materials Project"}, {"formula": "PdCu", "space_group": "Pm-3m", "share_of_atoms": 0.4, "formation_energy_eV_per_atom": -0.124, "structure_is_from": "the Materials Project"}, {"formula": "PdAu", "space_group": "I4_1/amd", "share_of_atoms": 0.2, "formation_energy_eV_per_atom": -0.111, "structure_is_from": "our own calculations"}], "energy_above_that_mixture_meV_per_atom": 13}, "structure": {"cell": {"a": 4.798, "b": 13.747, "c": 4.804, "beta": 110.57}, "sites": [["Pd", "4e", 0, 0.0495, 0.25], ["Pd", "4e", 0, 0.2495, 0.25], ["Pd", "4e", 0, 0.4481, 0.25], ["Cu", "4e", 0, 0.8519, 0.25], ["Au", "4e", 0, 0.652, 0.25]], "relaxed_in": "r²SCAN", "before_relaxation": {"source": "a calculated one from the Alexandria database", "space_group": "C2/c", "cell": {"a": 4.842, "b": 13.914, "c": 4.859, "beta": 110.15}, "sites": [["Pd", "4e", 0, 0.0491, 0.25], ["Pd", "4e", 0, 0.2496, 0.25], ["Pd", "4e", 0, 0.4483, 0.25], ["Cu", "4e", 0, 0.8519, 0.25], ["Au", "4e", 0, 0.6519, 0.25]]}}, "notes_on_the_results": {"notes": ["The relaxed crystal is itself among the listed phases, one from Alexandria.", "No lower state came from starting with parallel or opposed spins."]}, "run_times": {"relaxation_and_ground_state": ["The learned potential PET-MAD, first guess at the structure, which DFT may not use (10 atoms): 12 s on 4 vCPUs (AMD EPYC).", "r²SCAN single point, 2 runs (10 atoms): 16 s (240 k-points, light settings) and 17 s (60 k-points, spin-polarised) on 4 vCPUs (AMD EPYC).", "r²SCAN single point, 10 runs (10 atoms): from 8 s (240 k-points, spin-polarised, light settings) to 19 s (675 k-points) on 16 vCPUs (AMD EPYC), summing to 2.2 min.", "r²SCAN relaxation (10 atoms, 240 k-points, 5 steps): 9 s on 16 vCPUs (AMD EPYC).", "r²SCAN single point with band energies (10 atoms, 336 k-points, bands at 485 k-points): 19 s on 16 vCPUs (AMD EPYC).", "r²SCAN single point with density of states (10 atoms, 160 k-points, 1,280-point k-mesh for the density of states): 12 s on 16 vCPUs (AMD EPYC).", "r²SCAN+SOC single point with density of states (10 atoms, 160 k-points, 1,280-point k-mesh for the density of states): 61 s on 16 vCPUs (AMD EPYC).", "Together these used 66 vCPU-minutes."]}}